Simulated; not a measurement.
{"series": "added HX (4.9 per nm², or 3/4 for each (1×1) cell of the unreconstructed face), on bare Si₀.₅Ge₀.₅(100), with buckled dimers (p(2×2))", "what_changes": "the halogen X", "about": "These values are gathered from the members' own records, and the series may have further members that aren't given here. A pair of members is compared in the methods that have both. The methods disagree on it if two put it in opposite orders, each by more than any stated margin, and it's otherwise too close to tell if one is within that margin. Signs are counted likewise. A percentage is null where the mean size is within the margin. Agreement between methods doesn't show that they're right.", "quantities": [{"quantity": "the mean energy of HX(g) → HX(surface, split or whole), in eV", "methods_and_checks": ["r²SCAN+rVV10, on the lowest structures that a search on learned potentials and DFT's relaxations found. A mean or a change counts from the starting surface. RPBE, rev-vdW-DF2 and HSE06 are single points on the r²SCAN+rVV10 structures and lattice, and of those only rev-vdW-DF2 has dispersion. The cell keeps the untreated lattice, so a modified layer can be strained. Energies have no zero-point, thermal or spin–orbit terms, and none is a barrier. Against measurements, r²SCAN+rVV10 overbound atoms on metals by a mean 12% of their bonds (28% for halogens), where RPBE erred by 5%, and its shifts of levels were off by 38%. Both missed our marks. No binding energy was checked on a semiconductor."], "members": [{"member": "F", "note": "Back bonds broken in the cell: 5. Added atoms that lie beneath a neighbour: 0. Atoms other than H, N, O, S and halogens that lie over 1.2 Å from the starting places that they best match: 1 Ge (up to 4.2 Å) and 1 Si (up to 5.5 Å; 1 lifted by over 1.5 Å, and at most 2.7). Still whole: 0 of the 6 HF. New bonds among the surface's own atoms: 2 Ge–Ge and 1 Ge–Si.", "r²SCAN+rVV10": -2.41, "RPBE": -1.81, "rev-vdW-DF2": -2.07, "HSE06": -2.2}, {"member": "Cl", "note": "Back bonds broken in the cell: 5. Added atoms that lie beneath a neighbour: 0. Atoms other than H, N, O, S and halogens that lie over 1.2 Å from the starting places that they best match: 1 Ge (up to 4.1 Å) and 1 Si (up to 3.0 Å; 1 lifted by over 1.5 Å, and at most 2.7). Still whole: 0 of the 6 HCl. New bonds among the surface's own atoms: 2 Ge–Ge and 1 Ge–Si.", "r²SCAN+rVV10": -2.04, "RPBE": -1.38, "rev-vdW-DF2": -1.75, "HSE06": -1.81}], "agreement": {"margin": 0.03, "all methods": {"on_each_member's_sign": {"agree": 2, "disagree": 0}, "on_each_pair's_order": {"agree": 1, "disagree": 0}}, "RPBE against r²SCAN+rVV10": {"on_each_member's_sign": {"agree": 2, "disagree": 0}, "on_each_pair's_order": {"agree": 1, "disagree": 0}, "mean_difference": 0.63, "mean_absolute_difference_as_percent_of_the_mean_size": 28.3, "mean_absolute_difference_in_changes_between_members_as_percent_of_their_mean_size": 16.2}, "rev-vdW-DF2 against r²SCAN+rVV10": {"on_each_member's_sign": {"agree": 2, "disagree": 0}, "on_each_pair's_order": {"agree": 1, "disagree": 0}, "mean_difference": 0.315, "mean_absolute_difference_as_percent_of_the_mean_size": 14.2, "mean_absolute_difference_in_changes_between_members_as_percent_of_their_mean_size": 13.5}, "HSE06 against r²SCAN+rVV10": {"on_each_member's_sign": {"agree": 2, "disagree": 0}, "on_each_pair's_order": {"agree": 1, "disagree": 0}, "mean_difference": 0.22, "mean_absolute_difference_as_percent_of_the_mean_size": 9.9, "mean_absolute_difference_in_changes_between_members_as_percent_of_their_mean_size": 5.4}}}, {"quantity": "the rise of the vacuum level over the slab's inside, in eV", "methods_and_checks": ["r²SCAN+rVV10, on the lowest structures that a search on learned potentials and DFT's relaxations found. A mean or a change counts from the starting surface. RPBE, rev-vdW-DF2 and HSE06 are single points on the r²SCAN+rVV10 structures and lattice, and of those only rev-vdW-DF2 has dispersion. The cell keeps the untreated lattice, so a modified layer can be strained. Energies have no zero-point, thermal or spin–orbit terms, and none is a barrier. Against measurements, r²SCAN+rVV10 overbound atoms on metals by a mean 12% of their bonds (28% for halogens), where RPBE erred by 5%, and its shifts of levels were off by 38%. Both missed our marks. No binding energy was checked on a semiconductor. A rebuilt layer's shift of levels depends on the structure that its search ended in, which all the methods share. In 76 such layers a second search moved it by a mean 22% (0.24 eV) in r²SCAN+rVV10, and by up to 2 eV, with a change of sign. It moved 78 plain overlayers' shifts by a mean 4%, and seven of those by 0.05 to 0.5 eV."], "members": [{"member": "F", "r²SCAN+rVV10": 0.42, "RPBE": 0.51, "rev-vdW-DF2": 0.53, "HSE06": 0.53}, {"member": "Cl", "r²SCAN+rVV10": 0.29, "RPBE": 0.39, "rev-vdW-DF2": 0.39, "HSE06": 0.38}], "agreement": {"margin": 0.03, "all methods": {"on_each_member's_sign": {"agree": 2, "disagree": 0}, "on_each_pair's_order": {"agree": 1, "disagree": 0}}, "RPBE against r²SCAN+rVV10": {"on_each_member's_sign": {"agree": 2, "disagree": 0}, "on_each_pair's_order": {"agree": 1, "disagree": 0}, "mean_difference": 0.095, "mean_absolute_difference_as_percent_of_the_mean_size": 26.8, "mean_absolute_difference_in_changes_between_members_as_percent_of_their_mean_size": 7.7}, "rev-vdW-DF2 against r²SCAN+rVV10": {"on_each_member's_sign": {"agree": 2, "disagree": 0}, "on_each_pair's_order": {"agree": 1, "disagree": 0}, "mean_difference": 0.105, "mean_absolute_difference_as_percent_of_the_mean_size": 29.6, "mean_absolute_difference_in_changes_between_members_as_percent_of_their_mean_size": 7.7}, "HSE06 against r²SCAN+rVV10": {"on_each_member's_sign": {"agree": 2, "disagree": 0}, "on_each_pair's_order": {"agree": 1, "disagree": 0}, "mean_difference": 0.1, "mean_absolute_difference_as_percent_of_the_mean_size": 28.2, "mean_absolute_difference_in_changes_between_members_as_percent_of_their_mean_size": 15.4}}}, {"quantity": "the energy to take off SiX₃(g), in eV", "methods_and_checks": ["r²SCAN+rVV10. Each value is one local removal from the lowest structure that a search found, with ligands from within 5 Å. What stays behind was only relaxed, so a value is an upper bound, and can jump by several eV between members with the atom that was within reach and how well its hole heals. All the methods share those structures, so their agreement doesn't make such a jump a trend in etching. None has been checked against a measurement. RPBE, rev-vdW-DF2 and HSE06 are single points on the r²SCAN+rVV10 structures and lattice, and of those only rev-vdW-DF2 has dispersion. The cell keeps the untreated lattice, so a modified layer can be strained. Energies have no zero-point, thermal or spin–orbit terms, and none is a barrier."], "members": [{"member": "F", "note": "Bonds cut: 1 Ge–Si. It had 3 of its 3 ligands already.", "r²SCAN+rVV10": 3.05, "RPBE": 2.51, "rev-vdW-DF2": 2.93, "HSE06": 2.89}, {"member": "Cl", "note": "Bonds cut: 1 Ge–Si. It had 3 of its 3 ligands already.", "r²SCAN+rVV10": 2.94, "RPBE": 2.06, "rev-vdW-DF2": 2.85, "HSE06": 2.57}], "agreement": {"margin": 0.03, "all methods": {"on_each_member's_sign": {"agree": 2, "disagree": 0}, "on_each_pair's_order": {"agree": 1, "disagree": 0}}, "RPBE against r²SCAN+rVV10": {"on_each_member's_sign": {"agree": 2, "disagree": 0}, "on_each_pair's_order": {"agree": 1, "disagree": 0}, "mean_difference": -0.71, "mean_absolute_difference_as_percent_of_the_mean_size": 23.7, "mean_absolute_difference_in_changes_between_members_as_percent_of_their_mean_size": 309.1}, "rev-vdW-DF2 against r²SCAN+rVV10": {"on_each_member's_sign": {"agree": 2, "disagree": 0}, "on_each_pair's_order": {"agree": 1, "disagree": 0}, "mean_difference": -0.105, "mean_absolute_difference_as_percent_of_the_mean_size": 3.5, "mean_absolute_difference_in_changes_between_members_as_percent_of_their_mean_size": 27.3}, "HSE06 against r²SCAN+rVV10": {"on_each_member's_sign": {"agree": 2, "disagree": 0}, "on_each_pair's_order": {"agree": 1, "disagree": 0}, "mean_difference": -0.265, "mean_absolute_difference_as_percent_of_the_mean_size": 8.8, "mean_absolute_difference_in_changes_between_members_as_percent_of_their_mean_size": 190.9}}}, {"quantity": "the energy to take off GeH(g), in eV", "methods_and_checks": ["r²SCAN+rVV10. Each value is one local removal from the lowest structure that a search found, with ligands from within 5 Å. What stays behind was only relaxed, so a value is an upper bound, and can jump by several eV between members with the atom that was within reach and how well its hole heals. All the methods share those structures, so their agreement doesn't make such a jump a trend in etching. None has been checked against a measurement. RPBE, rev-vdW-DF2 and HSE06 are single points on the r²SCAN+rVV10 structures and lattice, and of those only rev-vdW-DF2 has dispersion. The cell keeps the untreated lattice, so a modified layer can be strained. Energies have no zero-point, thermal or spin–orbit terms, and none is a barrier."], "members": [{"member": "F", "note": "Bonds cut: 3 Ge–Ge. It had 1 of its 1 ligand already.", "r²SCAN+rVV10": 4.72, "RPBE": 3.61, "rev-vdW-DF2": 4.25, "HSE06": 4.44}, {"member": "Cl", "note": "Bonds cut: 3 Ge–Ge, 1 Ge–Si and 1 Ge–H. It had none of its 1 ligand, and took 1 from other atoms.", "r²SCAN+rVV10": 4.77, "RPBE": 3.96, "rev-vdW-DF2": 4.3, "HSE06": 4.63}], "agreement": {"margin": 0.03, "all methods": {"on_each_member's_sign": {"agree": 2, "disagree": 0}, "on_each_pair's_order": {"agree": 1, "disagree": 0}}, "RPBE against r²SCAN+rVV10": {"on_each_member's_sign": {"agree": 2, "disagree": 0}, "on_each_pair's_order": {"agree": 1, "disagree": 0}, "mean_difference": -0.96, "mean_absolute_difference_as_percent_of_the_mean_size": 20.2, "mean_absolute_difference_in_changes_between_members_as_percent_of_their_mean_size": 600.0}, "rev-vdW-DF2 against r²SCAN+rVV10": {"on_each_member's_sign": {"agree": 2, "disagree": 0}, "on_each_pair's_order": {"agree": 1, "disagree": 0}, "mean_difference": -0.47, "mean_absolute_difference_as_percent_of_the_mean_size": 9.9, "mean_absolute_difference_in_changes_between_members_as_percent_of_their_mean_size": 0.0}, "HSE06 against r²SCAN+rVV10": {"on_each_member's_sign": {"agree": 2, "disagree": 0}, "on_each_pair's_order": {"agree": 1, "disagree": 0}, "mean_difference": -0.21, "mean_absolute_difference_as_percent_of_the_mean_size": 4.4, "mean_absolute_difference_in_changes_between_members_as_percent_of_their_mean_size": 280.0}}}, {"quantity": "the energy to take off SiX₄(g), in eV", "methods_and_checks": ["r²SCAN+rVV10. Each value is one local removal from the lowest structure that a search found, with ligands from within 5 Å. What stays behind was only relaxed, so a value is an upper bound, and can jump by several eV between members with the atom that was within reach and how well its hole heals. All the methods share those structures, so their agreement doesn't make such a jump a trend in etching. None has been checked against a measurement. RPBE, rev-vdW-DF2 and HSE06 are single points on the r²SCAN+rVV10 structures and lattice, and of those only rev-vdW-DF2 has dispersion. The cell keeps the untreated lattice, so a modified layer can be strained. Energies have no zero-point, thermal or spin–orbit terms, and none is a barrier."], "members": [{"member": "F", "note": "Bonds cut: 1 Ge–Si and 1 Si–F. It had 3 of its 4 ligands, and took 1 from other atoms.", "r²SCAN+rVV10": 1.85, "RPBE": 1.19, "rev-vdW-DF2": 1.56, "HSE06": 1.62}, {"member": "Cl", "note": "Bonds cut: 1 Ge–Si and 1 Si–Cl. It had 3 of its 4 ligands, and took 1 from other atoms.", "r²SCAN+rVV10": 2.69, "RPBE": 1.6, "rev-vdW-DF2": 2.62, "HSE06": 2.17}], "agreement": {"margin": 0.03, "all methods": {"on_each_member's_sign": {"agree": 2, "disagree": 0}, "on_each_pair's_order": {"agree": 1, "disagree": 0}}, "RPBE against r²SCAN+rVV10": {"on_each_member's_sign": {"agree": 2, "disagree": 0}, "on_each_pair's_order": {"agree": 1, "disagree": 0}, "mean_difference": -0.875, "mean_absolute_difference_as_percent_of_the_mean_size": 38.5, "mean_absolute_difference_in_changes_between_members_as_percent_of_their_mean_size": 51.2}, "rev-vdW-DF2 against r²SCAN+rVV10": {"on_each_member's_sign": {"agree": 2, "disagree": 0}, "on_each_pair's_order": {"agree": 1, "disagree": 0}, "mean_difference": -0.18, "mean_absolute_difference_as_percent_of_the_mean_size": 7.9, "mean_absolute_difference_in_changes_between_members_as_percent_of_their_mean_size": 26.2}, "HSE06 against r²SCAN+rVV10": {"on_each_member's_sign": {"agree": 2, "disagree": 0}, "on_each_pair's_order": {"agree": 1, "disagree": 0}, "mean_difference": -0.375, "mean_absolute_difference_as_percent_of_the_mean_size": 16.5, "mean_absolute_difference_in_changes_between_members_as_percent_of_their_mean_size": 34.5}}}, {"quantity": "the energy to take off GeX₄(g), in eV", "methods_and_checks": ["r²SCAN+rVV10. Each value is one local removal from the lowest structure that a search found, with ligands from within 5 Å. What stays behind was only relaxed, so a value is an upper bound, and can jump by several eV between members with the atom that was within reach and how well its hole heals. All the methods share those structures, so their agreement doesn't make such a jump a trend in etching. None has been checked against a measurement. RPBE, rev-vdW-DF2 and HSE06 are single points on the r²SCAN+rVV10 structures and lattice, and of those only rev-vdW-DF2 has dispersion. The cell keeps the untreated lattice, so a modified layer can be strained. Energies have no zero-point, thermal or spin–orbit terms, and none is a barrier."], "members": [{"member": "F", "note": "Bonds cut: 1 Ge–Ge, 3 Ge–Si and 4 Si–F. It had none of its 4 ligands, and took 4 from other atoms.", "r²SCAN+rVV10": 6.95, "RPBE": 6.02, "rev-vdW-DF2": 6.77, "HSE06": 6.64}, {"member": "Cl", "note": "Bonds cut: 4 Si–Cl, 3 Ge–Ge and 1 Ge–Si. It had none of its 4 ligands, and took 4 from other atoms.", "r²SCAN+rVV10": 4.64, "RPBE": 3.38, "rev-vdW-DF2": 4.53, "HSE06": 4.04}], "agreement": {"margin": 0.03, "all methods": {"on_each_member's_sign": {"agree": 2, "disagree": 0}, "on_each_pair's_order": {"agree": 1, "disagree": 0}}, "RPBE against r²SCAN+rVV10": {"on_each_member's_sign": {"agree": 2, "disagree": 0}, "on_each_pair's_order": {"agree": 1, "disagree": 0}, "mean_difference": -1.1, "mean_absolute_difference_as_percent_of_the_mean_size": 18.9, "mean_absolute_difference_in_changes_between_members_as_percent_of_their_mean_size": 14.3}, "rev-vdW-DF2 against r²SCAN+rVV10": {"on_each_member's_sign": {"agree": 2, "disagree": 0}, "on_each_pair's_order": {"agree": 1, "disagree": 0}, "mean_difference": -0.145, "mean_absolute_difference_as_percent_of_the_mean_size": 2.5, "mean_absolute_difference_in_changes_between_members_as_percent_of_their_mean_size": 3.0}, "HSE06 against r²SCAN+rVV10": {"on_each_member's_sign": {"agree": 2, "disagree": 0}, "on_each_pair's_order": {"agree": 1, "disagree": 0}, "mean_difference": -0.455, "mean_absolute_difference_as_percent_of_the_mean_size": 7.9, "mean_absolute_difference_in_changes_between_members_as_percent_of_their_mean_size": 12.6}}}]}